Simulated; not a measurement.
{"formula": "C8H7KO2S", "space_group": "P2_1/c", "property": "point defect", "of": {"defect": "F on O's site", "site": ["O", "4e", 0.1034, 0.0613, 0.6615]}, "method": {"name": "r²SCAN+rVV10 supercell at one k-point, searched from several starting structures in PBEsol, relaxed in VASP, given its energies by single points in our DFT code, corrected for its size, and set against HSE06's band edges", "program": "VASP 6.6.1 for the supercells' structures, with our DFT code for their energies, our DFT code for the band edges and the permittivity, and pydefect 0.10.1 for the correction", "known_error": "Twenty donors' levels were 0.15 eV from measured ones on average, but the seven deeper than 0.1 eV were 0.4 off and the worst 1.4; formation energies were 0.5 eV off for Schottky and Frenkel pairs, nearly all in halides, and a like calculation of neutral oxygen vacancies was 0.8 eV off. All those tests but the oxygen vacancies' had VASP's energies for the supercells, and not our DFT code's. The cells weren't relaxed again in our DFT code, which would usually change the energies only slightly. A capture's relaxation and emission peak are more sensitive to that."}, "notes": ["Charges from +1 to −1 were calculated, in a supercell of 152 atoms whose images lie 10.7 Å apart. There, at one mean-value k-point, away from Γ, VASP relaxed 14 defect structures with PBEsol, and then, with r²SCAN+rVV10, the best at each charge that the defect held. A relaxation stops, often at its first step in the second functional, once it is predicted to gain under 4 meV more in the first or 8 meV in the second, and that gain is counted. One that runs out of steps may have up to 50 meV left. The size correction (after Kumagai and Oba) uses a static permittivity of 3.7 to 4.2 by axis. Of two sites it is on the one that is lowest at a charge of +1, by 2.14 eV in PBEsol. Its other charges were started only there, and on another site its levels may differ.", "Each charge's spin was chosen at a k-point that splits degenerate levels, and in PBEsol unless another came close there, so a higher one may be the true one. Only the nearest neighbours are listed, so longer bonds may be left out. HSE06 often makes so wide a gap too narrow, by a few tenths of an eV or, in the widest, by over 2 eV, so levels may lie further from one edge or both than is given, and one just inside the true gap may be missed. The edges' error also passes into the formation energies of charged states, and of those with a shallow or localised carrier.", "The remaining notes are on the crystal's structure and ground state.", "The gap in r²SCAN+rVV10 is typically 20 to 30% too narrow, by our tests."], "caution": "Some of these results are doubtful; see the notes after them.", "structure": {"cell": {"a": 14.976, "b": 6.944, "c": 8.187, "beta": 99.66}, "sites": [["K", "4e", 0.0609, 0.1117, 0.3023], ["H", "4e", 0.2411, 0.1126, 0.1519], ["H", "4e", 0.2604, 0.6414, 0.42], ["H", "4e", 0.3334, 0.5395, 0.7331], ["H", "4e", 0.3361, 0.2119, 0.2863], ["H", "4e", 0.4288, 0.6117, 0.4808], ["H", "4e", 0.4285, 0.0721, 0.4807], ["H", "4e", 0.5116, 0.504, 0.2582], ["C", "4e", 0.1495, 0.5791, 0.1306], ["C", "4e", 0.2508, 0.5606, 0.1667], ["C", "4e", 0.2933, 0.0852, 0.2587], ["C", "4e", 0.2983, 0.5967, 0.3246], ["C", "4e", 0.2979, 0.0017, 0.5421], ["C", "4e", 0.3923, 0.5782, 0.3583], ["C", "4e", 0.3918, 0.0221, 0.5756], ["C", "4e", 0.4385, 0.5195, 0.2335], ["O", "4e", 0.1034, 0.0613, 0.6615], ["O", "4e", 0.2465, 0.0426, 0.3929], ["S", "4e", 0.1057, 0.7093, 0.5422]], "relaxed_in": "r²SCAN+rVV10", "starting_structure": "a measured one from the Crystallography Open Database"}, "values": {"host_band_gap_eV": 4.31, "stable_charges": [1, 0], "further_charges_may_be_stable": true, "transition_levels": [{"charges": "+1/0", "above_valence_band_eV": 1.5, "below_conduction_band_eV": 2.81}], "formation_energy_with_fermi_level_at_valence_band_top_eV": {"+1": 0.57, "0": 2.07}, "formation_energy_with_fermi_level_in_mid_gap_eV": 2.07, "growth_for_these_energies": {"chemical_potentials_from_elements_at_0_K_eV": {"F": -3.63, "O": -2.56}, "in_equilibrium_with": ["the phases into which the crystal would decompose, in its place", "elemental C", "solid CH₄ from the Materials Project", "solid H₂O from the Materials Project", "solid KSH from the Materials Project", "solid K₂S₅ from the Materials Project", "solid KF·2H₂O from the Materials Project"]}, "unpaired_electrons": {"+1": 0, "0": 1}, "capture_of_a_carrier": {"charge_before": 1, "captures": "electron", "zero_phonon_line_eV": 2.81, "relaxation_energy_eV": 0.6, "mean_phonon_energy_meV": 68, "huang_rhys_factor": null, "classical_barrier_to_nonradiative_capture_eV": null, "emission_peak_if_radiative_eV": 2.21, "emission_width_at_300_K_eV": 0.51}}, "ground_state": {"method": "r²SCAN+rVV10", "program": "our DFT code", "energy_above_hull_meV_per_atom": 198, "magnetic_order": "none"}, "notes_on_the_results": {"notes": ["Aligned by the mean electrostatic potential, HSE06's valence-band top lies 0.44 eV below r²SCAN+rVV10's, and its conduction-band bottom 0.45 eV above r²SCAN+rVV10's, whose gap is 3.42 eV with the supercell's settings. Unless it is said below, a deep level stays put while those edges move, so its depth changes by that edge's shift.", "The formation energies and levels are from single points in our DFT code with r²SCAN+rVV10, at the same k-point, on the structures that VASP relaxed: the perfect cell's and the defect's at charges of +1, 0 and −1. The elements' energies are our DFT code's too, as the chemical potentials are. The structures, the spins, the orbitals that decide which states count and the relaxation that follows a capture are VASP's. So are r²SCAN's own gap and band edges above, and the energy by which the perfect crystal traps a carrier, which therefore compares only roughly with the energies here.", "At a charge of +1, it has 1 C at 1.39 Å, where O had 1 C at 1.24 Å, and lies 0.5 Å off the site. At a charge of 0, with one unpaired electron and 51% of the atoms' spin on one C, it has 1 C at 1.45 Å, where O had 1 C at 1.24 Å, and lies 0.7 Å off the site. At a charge of −1, with two unpaired electrons and 43% of the atoms' spin on one C, it has 3 K at 2.42 to 2.52 Å, 1 H at 2.59 Å and 1 C at 2.91 Å, where O had 1 C at 1.24 Å, and lies 0.5 Å off the site, and one C atom has moved 1.2 Å away from the defect's site.", "By these energies the crystal can't form from H₂ and O₂ at 1000 K and 1 bar (−0.71 eV for H and −1.10 eV for O), so, of the growths that its competing phases allow, the one that needs the least of those gases is taken, whether or not it is the best. These energies put the crystal 198 meV per atom above its competing phases of other formulas, so it is taken as level with them, which narrows the chemical potentials' range or fixes them.", "At a charge of +1 the defect can capture an electron from the conduction-band bottom, which frees 2.81 eV. The atoms then move, by 3.1 amu^½ Å in mass-weighted distance, and give 0.60 eV to phonons, so the emission peaks at 2.21 eV. Of that relaxation, 0.15 eV is the correction for the cell's size, mostly for the ions' polarisation beyond it. The motion and its forces are only those within the cell. By the forces that set off that motion, the phonons' mean energy is 68 meV. That makes the band 0.48 eV wide at half its height in the cold, and 0.51 eV at 300 K. The classical barrier to capture and the Huang–Rhys factor are too sensitive to the small forces that were left on the initial structure to be given. Any error in HSE06's gap passes into these energies. Stiff modes rule the phonons' mean energy, so a Huang–Rhys factor made from it would be a lower bound. The electron is taken from its band's edge, though by this method it first traps itself in this crystal, by 0.57 eV, which would lower the zero-phonon line by as much. In our tests in GaN, this method's emission peaks were 0.15 to 0.9 eV too low.", "At a charge of −1, but for the move of the conduction-band bottom to HSE06's, electrons are bound hardly more deeply than in the perfect crystal, if at all, and may lie on the host. So that charge isn't counted. Whether a charge more negative than 0 is stable isn't known, since that turns on an energy that this method can't give.", "These numbers aren't settled, and are only for information. With the Fermi level at the valence-band top, the formation energy came out at 5.37 eV at a charge of −1. Counted from the valence-band top, the runs put the level (0/−1) at 3.30 eV.", "No growth is in equilibrium with so unstable a crystal. Its own atoms' chemical potentials are on average 0.20 eV higher than those that are used, and one element's may be many times that, which would shift the formation energies, but not the levels. The supercell's shape and volume were held, and the strain around this F reaches its images, so the formation energies may be too high or too low.", "The remaining notes are on the crystal's structure and ground state.", "Its volume ends 6% smaller than in the measured structure from which it began. The calculation leaves out thermal and zero-point expansion."]}, "run_times": {"this_property": ["Our DFT code, r²SCAN single point, 2 runs (76 atoms): 9 s (12 k-points) and 20 s (48 k-points) on 16 vCPUs (AMD EPYC).", "Our DFT code, r²SCAN single point with band energies, 4 runs (76 atoms): from 10 s (24 k-points, bands at 4 k-points) to 27 s (12 k-points, bands at 44 k-points) on 16 vCPUs, summing to 70 s.", "Our DFT code, HSE06 single point with band energies (76 atoms, 9 k-points, bands at 4 k-points): 2.1 min on 32 vCPUs (AMD EPYC).", "Our DFT code, r²SCAN DFPT Γ-point phonons, permittivity and Born charges with their ground state (76 atoms, 12 k-points, further k-points of its own for the field's response): 3.1 min on 16 vCPUs (AMD EPYC).", "pydefect, finite-size charge corrections, 15 runs: 2 to 4 s each on 4 vCPUs, summing to 40 s.", "Our DFT code, r²SCAN+rVV10 single point, 4 runs (152 atoms, 1 k-point): from 90 s to 3.7 min (spin-polarised) on 4 vCPUs (Intel Xeon), summing to 9.7 min.", "Our DFT code, r²SCAN+rVV10 single point with band energies (76 atoms, 24 k-points, bands at 4 k-points): 1.7 min on 4 vCPUs (Intel Xeon).", "Its runs, timed or not, include those on the perfect crystal, and any on an element, but not those behind its hull of competing phases."]}}